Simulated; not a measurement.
{"material": "amorphous SiO₂/largely crystalline HfO₂ with an oxide layer of 50% Be and 50% Zr", "family": "dipole layers between amorphous silica and largely crystalline hafnia", "design": {"dopant": "Zr", "codopant": "Be", "share": 50}, "added_cations_1e14_per_cm2": {"Be": 3.63, "Zr": 3.63}, "method": "Learned potentials made this structure. NEP89 quenched the two films, and PET-MAD relaxed them, and then, with every mass set to 25 u, melted the middle of the stack at 5000 K, held it at 3200 K for 4.5 ps, cooled it to 1400 K in 9 ps and then to 100 K, and relaxed it. r²SCAN at 500 eV (PAW, Γ point, dipole correction) then relaxed it for up to 12 steps, towards 0.12 eV/Å. Atoms tagged 0 stayed where the potentials put them, and those tagged 2 moved as one body. The undoped stacks' and crystalline oxides' values were calculated beforehand in the DFT code, with the same PAW files. A threshold shift is the vacuum step of a blank, which is the same stack with a layer of HfO₂, less this stack's.", "check_against_measurements": "This method missed its check: for six elements, differences between mean shifts were 0.32 V off, where 0.25 was allowed and predicting no change gives 0.44. That supports a large change's direction, and not its size. The other quantities are unchecked. No measured shift was compared for Be. No measured shift was compared for Zr.", "limits": "There is no silicon channel, gate metal or fixed charge, and the layer was put at the interface by hand. The potentials have no explicit long-range electrostatics. PET-MAD's energies favour large dipoles more than r²SCAN's do, so it probably exaggerates differences between layers. The slab's free faces can set its gap. The melt's height is fixed by an assumed volume for each oxide, which the added thickness mostly repeats.", "note": "This is one small glass. Its step scatters from glass to glass by 0.6 to 1.2 V, depending on the layer, so only the mean of many is a prediction. A state's shares are as the DFT code divides it among the atoms, and another division would give other shares.", "zero_of_the_shifts": "The blank only adds HfO₂ to HfO₂, which should shift nothing, yet its vacuum step lies 0.26 ± 0.05 V from that of the stack with no layer, for an unknown cause. So the zero of these shifts is unsure by about that much, and those from the blank were mostly more negative than the measured ones.", "threshold_shift_of_all_cells_V": {"mean": 0.034, "standard_error": 0.067, "cells": 128, "mean_from_the_stack_with_no_layer": 0.299}, "r2SCAN": {"vacuum_step_hafnia_less_silica_eV": -1.95, "slab_gap_eV": 3.714, "highest_filled_state_shares": {"O": 0.94, "Si": 0.03, "Hf": 0.0, "Zr": 0.0, "Be": 0.02}, "lowest_empty_state_shares": {"O": 0.39, "Si": 0.0, "Hf": 0.6, "Zr": 0.0, "Be": 0.0}, "threshold_shift_V": 0.488, "largest_force_left_eV_per_angstrom": 0.767, "dopants": {"Be": {"effective_coordination_number": 2.98, "oxygen_bond_angstrom": 1.585, "share_of_its_oxygens_on_Si": 0.6, "share_of_its_oxygens_on_Hf": 0.3}, "Zr": {"effective_coordination_number": 5.01, "oxygen_bond_angstrom": 2.087, "share_of_its_oxygens_on_Si": 0.58, "share_of_its_oxygens_on_Hf": 0.32}}, "Si_O_Si_bridges": 40, "oxygens_on_one_Si": 16, "O_O_bonds": 0}, "structure_from_the_learned_potentials": {"cell_angstrom": [10.5, 10.5, 28.0], "elements": "O Si O O O O O O O O O O O Si Si Si O O Si Si O O O O Si Si O Si Si O Si O Si O O O O Si O Si Si O O O Si O O O O O Si O O O O O O O Si O Si O Si O O Si Si Si Si O O O Hf O O Hf Hf O O O O O O O O O O O O Hf O O O Hf O Hf O O O O O O Hf O Hf O O Hf Hf Hf O O Hf O O O Hf Hf O O O O Hf O Hf Hf O Hf O Hf O Hf O O Hf Hf O O O Hf O O O Hf O O Zr O Be O Be O Be Zr O O O Be O O Zr O O Zr", "tags": "01100111000100001100110111110001100100111000001010010110000111100011001111121122222111212221111211212221112211212222112211212122112221122211121211111111111111111111", "positions_angstrom": [[9.02, 7.674, 5.942], [6.31, 5.629, 11.91], [3.097, 4.053, 10.731], [6.569, 7.898, 8.552], [5.704, 0.952, 7.594], [2.621, 10.265, 12.712], [7.249, 6.69, 12.656], [2.733, 1.558, 9.757], [7.184, 9.766, 6.004], [5.627, 4.313, 5.376], [6.888, 3.154, 7.261], [4.043, 2.328, 12.099], [9.786, 10.264, 5.902], [10.114, 6.482, 6.28], [3.222, 9.884, 6.222], [6.782, 3.162, 5.633], [2.251, 6.367, 12.711], [0.832, 7.147, 10.384], [4.653, 4.762, 6.642], [9.652, 3.538, 5.917], [5.946, 6.042, 10.357], [5.044, 10.408, 11.518], [3.261, 10.345, 7.774], [5.233, 2.556, 9.645], [5.279, 4.676, 15.768], [2.098, 7.831, 9.64], [1.872, 9.45, 9.63], [3.63, 7.007, 12.116], [9.175, 4.836, 8.539], [6.327, 1.685, 5.142], [5.993, 0.391, 6.07], [7.271, 9.836, 10.094], [1.165, 9.971, 13.368], [0.166, 2.249, 5.775], [3.303, 5.57, 6.217], [8.721, 6.783, 17.257], [5.41, 5.811, 7.608], [2.508, 6.942, 6.634], [7.251, 1.564, 11.346], [7.582, 2.665, 12.535], [7.862, 8.63, 9.247], [2.224, 7.022, 8.227], [3.272, 8.268, 6.142], [9.987, 6.098, 7.872], [8.67, 9.215, 6.433], [1.891, 0.118, 5.601], [8.738, 7.582, 10.15], [4.352, 3.371, 7.478], [6.795, 4.089, 12.148], [10.084, 5.055, 5.47], [0.534, 0.724, 6.304], [9.77, 4.962, 10.06], [1.067, 7.062, 5.923], [0.333, 0.863, 13.321], [4.285, 4.208, 14.635], [8.748, 9.251, 8.054], [8.274, 3.358, 5.061], [9.363, 3.619, 7.5], [5.638, 2.512, 8.067], [4.688, 5.756, 12.418], [6.686, 0.047, 11.408], [4.249, 8.264, 12.913], [9.865, 6.497, 10.656], [4.597, 10.316, 5.502], [0.81, 0.624, 7.934], [6.348, 6.304, 8.808], [3.798, 2.602, 10.494], [4.18, 9.886, 12.793], [2.168, 0.381, 8.824], [7.698, 5.417, 8.803], [7.17, 9.683, 12.692], [3.386, 7.473, 10.575], [0.128, 7.517, 16.83], [9.637, 9.369, 17.047], [7.173, 8.92, 19.229], [1.906, 0.841, 22.506], [1.979, 10.062, 18.861], [3.615, 6.131, 19.092], [3.655, 7.24, 22.938], [3.655, 10.047, 22.879], [7.154, 10.049, 22.887], [7.156, 1.99, 22.937], [3.655, 4.797, 22.884], [2.996, 1.769, 15.538], [6.947, 0.864, 18.749], [4.992, 0.781, 16.767], [8.895, 4.844, 20.93], [4.781, 10.445, 14.236], [8.904, 7.565, 21.123], [8.904, 0.843, 22.509], [5.404, 10.092, 20.925], [3.735, 3.514, 19.211], [0.136, 9.231, 19.361], [5.405, 10.044, 18.619], [1.545, 1.24, 17.887], [1.905, 6.092, 22.511], [6.718, 5.341, 15.473], [8.868, 3.854, 17.321], [8.894, 10.092, 20.925], [1.964, 8.796, 17.334], [7.153, 4.8, 22.892], [5.404, 4.844, 20.93], [5.406, 0.842, 22.51], [5.481, 3.505, 17.023], [5.306, 4.855, 18.831], [6.834, 6.122, 18.601], [3.655, 1.988, 22.936], [0.156, 3.428, 21.411], [0.172, 2.761, 17.552], [1.798, 5.142, 18.774], [1.903, 4.839, 20.928], [9.333, 1.415, 18.211], [3.657, 8.677, 21.408], [1.906, 2.313, 21.119], [5.405, 7.565, 21.125], [1.902, 10.088, 20.924], [3.521, 7.487, 17.608], [8.752, 5.305, 18.755], [0.153, 10.047, 22.876], [0.156, 7.24, 22.936], [1.183, 9.718, 14.995], [1.498, 3.163, 13.523], [0.156, 8.677, 21.407], [3.75, 0.762, 18.971], [7.155, 3.433, 21.414], [8.804, 10.05, 18.821], [7.157, 7.241, 22.939], [3.656, 3.428, 21.41], [0.191, 3.791, 19.312], [7.413, 2.337, 17.527], [0.157, 1.988, 22.936], [8.904, 6.094, 22.514], [5.408, 2.315, 21.125], [7.076, 3.646, 19.24], [6.821, 7.046, 16.59], [5.406, 6.093, 22.515], [8.905, 2.316, 21.123], [0.154, 4.798, 22.882], [5.321, 8.461, 17.235], [3.457, 2.176, 17.571], [4.765, 5.903, 16.811], [1.905, 7.562, 21.121], [1.984, 3.72, 17.336], [7.155, 8.682, 21.411], [0.299, 2.202, 15.619], [9.913, 6.48, 12.282], [10.054, 0.262, 15.559], [8.918, 9.87, 14.282], [4.169, 0.779, 15.405], [9.157, 2.882, 12.756], [0.055, 2.394, 13.083], [1.91, 6.356, 17.028], [0.859, 7.142, 12.521], [6.947, 0.035, 14.571], [9.954, 7.238, 14.996], [7.175, 8.284, 15.104], [0.465, 8.653, 12.734], [1.698, 2.351, 14.861], [7.956, 1.028, 16.085], [3.677, 8.795, 19.258], [8.691, 7.871, 13.572], [6.899, 1.894, 13.819], [0.087, 6.274, 18.725], [3.2, 4.009, 12.805]]}, "structure_after_r2SCAN": {"cell_angstrom": [10.5, 10.5, 28.0], "elements": "O Si O O O O O O O O O O O Si Si Si O O Si Si O O O O Si Si O Si Si O Si O Si O O O O Si O Si Si O O O Si O O O O O Si O O O O O O O Si O Si O Si O O Si Si Si Si O O O Hf O O Hf Hf O O O O O O O O O O O O Hf O O O Hf O Hf O O O O O O Hf O Hf O O Hf Hf Hf O O Hf O O O Hf Hf O O O O Hf O Hf Hf O Hf O Hf O Hf O O Hf Hf O O O Hf O O O Hf O O Zr O Be O Be O Be Zr O O O Be O O Zr O O Zr", "tags": "01100111000100001100110111110001100100111000001010010110000111100011001111121122222111212221111211212221112211212222112211212122112221122211121211111111111111111111", "positions_angstrom": [[9.02, 7.674, 5.942], [6.196, 5.699, 11.895], [2.978, 4.101, 10.559], [6.569, 7.898, 8.552], [5.704, 0.952, 7.594], [2.59, 10.262, 12.296], [7.158, 6.782, 12.598], [2.738, 1.57, 9.72], [7.184, 9.766, 6.004], [5.627, 4.313, 5.376], [6.888, 3.154, 7.261], [3.915, 2.456, 12.049], [9.786, 10.264, 5.902], [10.114, 6.482, 6.28], [3.222, 9.884, 6.222], [6.782, 3.162, 5.633], [2.153, 6.521, 12.694], [0.814, 7.16, 10.402], [4.653, 4.762, 6.642], [9.652, 3.538, 5.917], [5.886, 6.064, 10.329], [5.11, 10.453, 11.57], [3.261, 10.345, 7.774], [5.217, 2.593, 9.64], [4.675, 4.868, 15.591], [2.084, 7.846, 9.627], [1.827, 9.45, 9.601], [3.571, 7.119, 12.148], [9.175, 4.836, 8.539], [6.327, 1.685, 5.142], [5.993, 0.391, 6.07], [7.23, 9.904, 9.995], [1.021, 10.219, 12.775], [0.166, 2.249, 5.775], [3.303, 5.57, 6.217], [7.994, 6.677, 17.027], [5.41, 5.811, 7.608], [2.508, 6.942, 6.634], [7.209, 1.635, 11.264], [7.498, 2.768, 12.432], [7.838, 8.659, 9.227], [2.224, 7.022, 8.227], [3.272, 8.268, 6.142], [9.987, 6.098, 7.872], [8.67, 9.215, 6.433], [1.891, 0.118, 5.601], [8.706, 7.629, 10.166], [4.352, 3.371, 7.478], [6.653, 4.159, 12.111], [10.084, 5.055, 5.47], [0.534, 0.724, 6.304], [9.766, 4.98, 10.062], [1.067, 7.062, 5.923], [0.229, 0.95, 12.164], [3.736, 4.294, 14.47], [8.748, 9.251, 8.054], [8.274, 3.358, 5.061], [9.363, 3.619, 7.5], [5.638, 2.512, 8.067], [4.588, 5.842, 12.401], [6.726, 0.098, 11.34], [4.188, 8.364, 12.983], [9.822, 6.52, 10.634], [4.597, 10.316, 5.502], [0.81, 0.624, 7.934], [6.348, 6.304, 8.808], [3.752, 2.666, 10.424], [4.101, 9.99, 12.755], [2.168, 0.381, 8.824], [7.698, 5.417, 8.803], [7.347, 9.712, 12.566], [3.362, 7.558, 10.596], [-0.636, 7.455, 16.873], [8.972, 9.311, 16.947], [6.406, 8.877, 19.009], [1.129, 0.784, 22.307], [1.206, 10.002, 18.677], [2.868, 6.137, 18.867], [2.878, 7.182, 22.739], [2.878, 9.99, 22.68], [6.377, 9.991, 22.687], [6.38, 1.933, 22.738], [2.879, 4.74, 22.685], [2.595, 1.866, 15.414], [6.247, 0.847, 18.781], [4.563, 1.142, 16.813], [8.119, 4.787, 20.731], [4.603, 10.661, 14.201], [8.128, 7.508, 20.924], [8.128, 0.786, 22.31], [4.627, 10.035, 20.726], [2.979, 3.518, 18.996], [-0.593, 9.071, 19.173], [4.702, 10.068, 18.5], [0.777, 1.094, 17.548], [1.129, 6.034, 22.312], [6.037, 5.631, 15.221], [8.019, 3.764, 17.097], [8.118, 10.035, 20.725], [1.168, 8.914, 16.956], [6.377, 4.742, 22.693], [4.628, 4.786, 20.73], [4.63, 0.785, 22.311], [4.893, 3.742, 16.83], [4.557, 4.934, 18.631], [6.09, 6.15, 18.413], [2.879, 1.93, 22.737], [-0.62, 3.371, 21.212], [-0.737, 2.701, 17.287], [1.042, 5.065, 18.594], [1.126, 4.782, 20.729], [8.757, 1.373, 18.315], [2.881, 8.62, 21.208], [1.13, 2.256, 20.92], [4.629, 7.507, 20.926], [1.126, 10.031, 20.724], [2.772, 7.51, 17.362], [7.937, 5.203, 18.542], [-0.623, 9.99, 22.677], [-0.62, 7.182, 22.737], [1.23, 10.228, 14.413], [1.217, 3.114, 13.327], [-0.621, 8.619, 21.207], [2.949, 0.699, 18.758], [6.379, 3.376, 21.214], [8.069, 10.065, 18.614], [6.38, 7.184, 22.74], [2.88, 3.371, 21.211], [-0.561, 3.683, 19.082], [6.414, 2.263, 17.403], [-0.619, 1.931, 22.736], [8.127, 6.037, 22.315], [4.631, 2.258, 20.925], [6.301, 3.638, 19.07], [6.174, 7.27, 16.364], [4.63, 6.036, 22.315], [8.129, 2.259, 20.923], [-0.622, 4.741, 22.682], [4.56, 8.609, 17.017], [2.626, 2.175, 17.437], [4.033, 6.055, 16.574], [1.129, 7.505, 20.922], [1.148, 3.653, 17.149], [6.378, 8.625, 21.211], [-0.179, 2.012, 15.376], [9.846, 6.555, 12.259], [10.276, -0.027, 15.684], [8.922, 10.085, 14.337], [3.907, 1.032, 15.308], [9.052, 3.063, 12.554], [-0.103, 2.383, 12.599], [1.159, 6.363, 16.95], [0.781, 7.283, 12.361], [6.928, 0.134, 14.486], [9.637, 7.478, 14.932], [6.851, 8.506, 15.015], [0.281, 8.774, 12.534], [1.261, 2.358, 14.686], [7.344, 0.958, 16.261], [2.849, 8.746, 19.036], [8.59, 8.06, 13.336], [6.885, 1.984, 13.739], [-0.704, 6.146, 18.628], [2.872, 4.078, 12.62]]}, "run_times": ["melt and quench of 2 cells with the learned potential PET-MAD, 64 runs (164 atoms): 2,131 to 5,766 s each on 4 vCPUs (AMD EPYC, Intel Xeon).", "r²SCAN relaxation, 128 runs (164 atoms): 101 to 643 s each on 16 vCPUs (AMD EPYC, Intel Xeon).", "HSE06 single point, 4 runs (164 atoms): 531 to 794 s each on 16 vCPUs (AMD EPYC, Intel Xeon)."]}